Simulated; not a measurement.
{"formula": "TiSi2O6", "space_group": "C2/c", "property": "band gap", "method": {"name": "HSE06, without phonons or spin–orbit coupling, but for the values that name the coupling", "program": "dft", "known_error": "In our tests on 35 oxides of early transition metals to which it gave over 4 eV, HSE06's gap was always wider than the measured one, mostly an edge of absorption, by 1.0 eV on average."}, "notes": ["HSE06's band edges were sought on its k-mesh, at points where the ground state's bands lie at or near their edges, and where its own levels pointed to a narrower gap. So a place that symmetry doesn't fix is usually taken from those bands, and is only rough.", "Coordinates of k are in the reciprocal axes of the conventional cell."], "structure": {"cell": {"a": 9.614, "b": 8.731, "c": 5.312, "beta": 109.92}, "sites": [["Ti", "4e", 0, 0.1084, 0.25], ["Si", "8f", 0.2017, 0.4164, 0.25], ["O", "8f", 0.1166, 0.0697, 0.6332], ["O", "8f", 0.1398, 0.2422, 0.2227], ["O", "8f", 0.1419, 0.4932, 0.9576]], "relaxed_in": "r²SCAN", "starting_structure": "a calculated one from the Materials Project"}, "values": {"band_gap_eV": 5.22, "gap_type": "indirect", "valence_top_at": "Γ", "conduction_bottom_at": "near k = (0, 0.42, 0)", "least_direct_gap_eV": 5.25, "least_direct_gap_at": "Γ", "band_gap_with_spin_orbit_eV": 5.22}, "ground_state": {"method": "r²SCAN", "program": "dft", "energy_above_hull_meV_per_atom": 24, "band_gap_eV": 3.88, "magnetic_order": "none"}, "notes_on_the_results": {"notes": ["At their nearest, the two edges' k-points lie 0.30 Å⁻¹ apart.", "Spin–orbit coupling doesn't change the gap in r²SCAN on this structure, and so is taken not to change HSE06's."]}, "run_times": {"this_property": ["HSE06 single point with band energies (18 atoms, 30 k-points, bands at 3 k-points): 64 s on 16 vCPUs (AMD EPYC).", "r²SCAN+SOC single point with band energies (18 atoms, 48 k-points, with a search for the band edges): 4.4 min on 16 vCPUs (Intel Xeon).", "Together these used 87 vCPU-minutes.", "Of these, the runs added for a study of the band edges with spin–orbit coupling used 70 vCPU-minutes."]}}